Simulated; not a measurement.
{"material": "amorphous Al₀.₆Si₀.₄N₁.₁₃ on Si", "family": "amorphous insulators on silicon, germanium and other cubic channels", "design": {"channel": "Si", "host": "Al", "guest": "Si", "share": 0.4, "nitrogen": 1}, "what": "one cell of amorphous Al₀.₆Si₀.₄N₁.₁₃", "formula": "Al40N76Si27", "method": "Quenched from the melt with the learned potential PET-MAD, which also gave the vibrations, and relaxed with its cell in r²SCAN (our DFT code). The gap with vibrations is from one snapshot, so its difference from the gap at rest is noisy. A gap is at Γ. It passes over one filled level for every 20 anions, and up to as many empty ones that are spread over fewer than ten atoms. The optical permittivity is from r²SCAN in VASP.", "check_against_measurements": {"summary": "This method failed its check, against internal photoemission from one group on 12 channels and photoemission from seven groups on silicon. Between channels, a change in the insulator's conduction edge over the channel's valence edge was 0.68 eV off (root mean square), where 0.5 was allowed and predicting no change gives 0.70. A change of insulator was 0.69 eV off for electrons, against 0.64, and 0.87 for holes, against 0.92. Without silica, both were about twice as far off as predicting no change. Against internal photoemission, the conduction edges of insulators other than silica lay 0.5 eV too low on silicon, on average, and 0.5 eV too high on germanium. Barriers for holes were 0.7 eV too high on average, and Al₂O₃'s and HfO₂'s on silicon 0.9 to 2.3 eV too high. Nine of the alloy channels weren't compared, SiGe among them. The channel's gap, which the barrier for electrons subtracts, is unchecked, as are the density, the permittivity and the bonds.", "properties": {}}, "caveats": ["By our own rule, a cell is partly crystallised if its cations' strongest Bragg peak is over half a perfect crystal's. Glassy ones have 0.15 to 0.4 of it, and some lie between.", "The hybrid's gaps of these glasses can miss those of real films by about 2 eV either way. Silica's is 9.9 eV against a measured 8.9 (Afanas'ev and Stesmans, 2000)."], "quench_ps": 13.8, "partly_crystallised": false, "density_g_cm3": 2.907, "optical_permittivity_zz": 4.043, "gap_ev": {"r2scan": 3.265, "hse06": 4.063, "dielectric_dependent_pbe0": 4.782, "dielectric_dependent_pbe0_with_vibrations": 4.663}, "cations": {"Al": {"anions_around": 4.125, "median_bond_angstrom": 1.901}, "Si": {"anions_around": 4.0, "median_bond_angstrom": 1.74}}, "largest_force_left_ev_angstrom": 0.036, "structure_from_learned_potential": {"lattice_angstrom": [[11.865, 0.0, 0.0], [0.0, 11.865, 0.0], [0.0, 0.0, 11.865]], "sites_fractional": [["N", 0.8499, 0.5684, 0.726], ["N", 0.1254, 0.3956, 0.7083], ["N", 0.3532, 0.1644, 0.4685], ["Al", 0.9603, 0.182, 0.4402], ["N", 0.1131, 0.1383, 0.7672], ["N", 0.1602, 0.5163, 0.051], ["Al", 0.6884, 0.5885, 0.2602], ["N", 0.7103, 0.246, 0.9984], ["N", 0.5393, 0.4291, 0.6948], ["Al", 0.416, 0.3655, 0.1827], ["N", 0.5229, 0.0631, 0.0057], ["N", 0.4623, 0.8597, 0.8502], ["N", 0.1148, 0.7614, 0.0103], ["Al", 0.3566, 0.136, 0.6277], ["N", 0.6066, 0.2507, 0.3784], ["N", 0.9109, 0.6087, 0.9647], ["Al", 0.9026, 0.8516, 0.6807], ["Si", 0.28, 0.6444, 0.5442], ["Al", 0.261, 0.9115, 0.5489], ["N", 0.2735, 0.0173, 0.6553], ["N", 0.9206, 0.1736, 0.86], ["Si", 0.0559, 0.1656, 0.905], ["Al", 0.1585, 0.7697, 0.7263], ["Al", 0.8211, 0.3033, 0.6398], ["Si", 0.406, 0.0521, 0.3744], ["N", 0.9316, 0.764, 0.4264], ["N", 0.5943, 0.8315, 0.427], ["N", 0.7411, 0.7263, 0.3184], ["Al", 0.9477, 0.9957, 0.0893], ["Al", 0.6109, 0.4716, 0.5493], ["Si", 0.6568, 0.6148, 0.9931], ["N", 0.5242, 0.6672, 0.0008], ["Al", 0.2453, 0.5836, 0.1751], ["N", 0.7368, 0.457, 0.3217], ["Al", 0.5544, 0.006, 0.1479], ["Al", 0.1956, 0.9024, 0.3274], ["Si", 0.5421, 0.7462, 0.8805], ["Si", 0.5759, 0.942, 0.5237], ["N", 0.2931, 0.0785, 0.9034], ["Al", 0.9178, 0.2907, 0.1972], ["Si", 0.0778, 0.1481, 0.2247], ["N", 0.3612, 0.5034, 0.2537], ["N", 0.2988, 0.29, 0.2745], ["Al", 0.0898, 0.6206, 0.9538], ["N", 0.3152, 0.4739, 0.8453], ["N", 0.1299, 0.5201, 0.2758], ["Al", 0.2491, 0.4257, 0.3277], ["Al", 0.0417, 0.8726, 0.9127], ["Si", 0.8062, 0.0433, 0.5698], ["N", 0.383, 0.6596, 0.4425], ["Si", 0.7866, 0.2199, 0.8739], ["N", 0.933, 0.7894, 0.8228], ["N", 0.3152, 0.7127, 0.1453], ["N", 0.7076, 0.722, 0.8975], ["Si", 0.2342, 0.2519, 0.1515], ["N", 0.9182, 0.9989, 0.6474], ["Al", 0.9681, 0.9237, 0.4099], ["Al", 0.7236, 0.7424, 0.4871], ["N", 0.5267, 0.674, 0.7508], ["N", 0.9126, 0.4323, 0.1275], ["N", 0.1223, 0.6193, 0.7966], ["Si", 0.6095, 0.7884, 0.2888], ["N", 0.6751, 0.9877, 0.612], ["Si", 0.0564, 0.7484, 0.4972], ["Si", 0.1788, 0.2761, 0.7692], ["Si", 0.8353, 0.4012, 0.4107], ["Si", 0.8781, 0.7601, 0.2923], ["Al", 0.5155, 0.2027, 0.4919], ["Si", 0.4518, 0.5693, 0.3512], ["N", 0.5692, 0.3785, 0.1804], ["N", 0.8934, 0.2876, 0.349], ["N", 0.6852, 0.0611, 0.2284], ["Si", 0.2091, 0.0235, 0.7796], ["Si", 0.5924, 0.1233, 0.313], ["Al", 0.2242, 0.229, 0.4031], ["Al", 0.6718, 0.3847, 0.0638], ["Si", 0.8738, 0.57, 0.1056], ["N", 0.144, 0.631, 0.4813], ["Al", 0.4598, 0.2986, 0.7299], ["Si", 0.0845, 0.5157, 0.4141], ["N", 0.6826, 0.6083, 0.5556], ["N", 0.551, 0.8528, 0.1775], ["N", 0.1348, 0.8645, 0.1967], ["Al", 0.0606, 0.3704, 0.5721], ["N", 0.7586, 0.1709, 0.6168], ["N", 0.7731, 0.7904, 0.6262], ["N", 0.6803, 0.126, 0.8254], ["N", 0.0994, 0.1361, 0.3673], ["N", 0.1181, 0.8804, 0.4598], ["N", 0.676, 0.4833, 0.9317], ["Al", 0.0121, 0.791, 0.131], ["N", 0.3075, 0.5459, 0.6417], ["N", 0.5232, 0.4584, 0.4153], ["Si", 0.6469, 0.1137, 0.6856], ["N", 0.3277, 0.3114, 0.0555], ["Al", 0.2391, 0.413, 0.9656], ["Al", 0.4684, 0.7236, 0.1354], ["N", 0.9517, 0.4882, 0.4748], ["Al", 0.6248, 0.3853, 0.8239], ["Al", 0.4302, 0.5397, 0.7422], ["N", 0.2024, 0.1113, 0.15], ["N", 0.1518, 0.8983, 0.8085], ["N", 0.7806, 0.3445, 0.792], ["Al", 0.826, 0.5412, 0.5765], ["N", 0.3009, 0.9208, 0.0445], ["N", 0.9101, 0.9025, 0.2545], ["N", 0.0264, 0.7573, 0.6353], ["N", 0.8669, 0.0466, 0.4332], ["N", 0.5409, 0.653, 0.2689], ["Al", 0.9748, 0.6563, 0.7435], ["Al", 0.9695, 0.1304, 0.7043], ["N", 0.5086, 0.2728, 0.8793], ["Al", 0.4361, 0.8039, 0.4522], ["N", 0.9344, 0.6715, 0.1928], ["N", 0.7614, 0.4011, 0.5395], ["N", 0.316, 0.2479, 0.7342], ["N", 0.4608, 0.8861, 0.5829], ["Al", 0.3558, 0.2258, 0.9142], ["N", 0.9072, 0.8622, 0.022], ["N", 0.9361, 0.1222, 0.1829], ["N", 0.5163, 0.1762, 0.6458], ["Al", 0.8226, 0.4918, 0.8556], ["Al", 0.0656, 0.4438, 0.1528], ["Si", 0.5956, 0.1651, 0.9391], ["N", 0.4617, 0.0929, 0.2488], ["N", 0.0898, 0.2896, 0.1748], ["Al", 0.4119, 0.9699, 0.9441], ["N", 0.1624, 0.3832, 0.4518], ["N", 0.1528, 0.2821, 0.915], ["N", 0.279, 0.7699, 0.6251], ["Si", 0.2278, 0.8112, 0.0952], ["Si", 0.2157, 0.0333, 0.028], ["Si", 0.2134, 0.5089, 0.7456], ["Si", 0.8495, 0.7561, 0.9325], ["Si", 0.6107, 0.382, 0.3211], ["Al", 0.4287, 0.8067, 0.7062], ["N", 0.541, 0.0538, 0.4391], ["N", 0.7292, 0.5835, 0.1128], ["N", 0.0702, 0.0361, 0.9852], ["N", 0.9691, 0.2468, 0.5891], ["Al", 0.6916, 0.6817, 0.7003], ["N", 0.3339, 0.9258, 0.395], ["Al", 0.8263, 0.0392, 0.277]]}, "structure_after_r2scan": {"lattice_angstrom": [[11.582, -0.096, -0.078], [-0.096, 12.027, -0.006], [-0.078, -0.006, 11.902]], "sites_fractional": [["N", 0.8386, 0.5747, 0.7257], ["N", 0.1213, 0.3961, 0.71], ["N", 0.3546, 0.1603, 0.4656], ["Al", 0.9614, 0.1828, 0.4391], ["N", 0.112, 0.1352, 0.7667], ["N", 0.1585, 0.5149, 0.0503], ["Al", 0.6848, 0.587, 0.2636], ["N", 0.7114, 0.2565, 0.9995], ["N", 0.5395, 0.4295, 0.6953], ["Al", 0.4171, 0.3724, 0.1816], ["N", 0.5264, 0.0641, 0.006], ["N", 0.4671, 0.8587, 0.8481], ["N", 0.1217, 0.7575, 0.0056], ["Al", 0.3537, 0.1369, 0.6236], ["N", 0.6068, 0.2507, 0.3776], ["N", 0.9096, 0.6089, 0.9676], ["Al", 0.8986, 0.8526, 0.6829], ["Si", 0.2794, 0.6453, 0.5468], ["Al", 0.2735, 0.9081, 0.5493], ["N", 0.2758, 0.0153, 0.6544], ["N", 0.9223, 0.1777, 0.8594], ["Si", 0.0585, 0.1599, 0.9045], ["Al", 0.1586, 0.7705, 0.7278], ["Al", 0.8253, 0.3052, 0.6439], ["Si", 0.4044, 0.0492, 0.3714], ["N", 0.9206, 0.7608, 0.4317], ["N", 0.6003, 0.8342, 0.4243], ["N", 0.7404, 0.7246, 0.3115], ["Al", 0.9687, 0.9773, 0.1139], ["Al", 0.6082, 0.47, 0.5477], ["Si", 0.6497, 0.6132, 0.998], ["N", 0.5139, 0.6657, 0.0013], ["Al", 0.2407, 0.5864, 0.1761], ["N", 0.7378, 0.459, 0.3256], ["Al", 0.5524, 0.0056, 0.1476], ["Al", 0.1912, 0.8948, 0.3225], ["Si", 0.5464, 0.7463, 0.8825], ["Si", 0.5769, 0.9414, 0.5217], ["N", 0.2967, 0.078, 0.9007], ["Al", 0.9153, 0.284, 0.1949], ["Si", 0.0805, 0.15, 0.226], ["N", 0.3595, 0.5073, 0.2484], ["N", 0.3016, 0.2944, 0.2741], ["Al", 0.0902, 0.6183, 0.9517], ["N", 0.315, 0.4762, 0.846], ["N", 0.1261, 0.5177, 0.2752], ["Al", 0.2501, 0.4269, 0.3254], ["Al", 0.042, 0.8753, 0.9135], ["Si", 0.8077, 0.0422, 0.5723], ["N", 0.3832, 0.6585, 0.4442], ["Si", 0.7888, 0.227, 0.8766], ["N", 0.9289, 0.7906, 0.8252], ["N", 0.3068, 0.7211, 0.1601], ["N", 0.7036, 0.7259, 0.916], ["Si", 0.237, 0.2539, 0.1504], ["N", 0.9236, 0.9959, 0.6461], ["Al", 0.9623, 0.9227, 0.4172], ["Al", 0.7365, 0.742, 0.4831], ["N", 0.5305, 0.6738, 0.7511], ["N", 0.9054, 0.4275, 0.1244], ["N", 0.1187, 0.6191, 0.7959], ["Si", 0.6105, 0.7895, 0.2871], ["N", 0.6722, 0.9936, 0.6141], ["Si", 0.0527, 0.7481, 0.5002], ["Si", 0.1763, 0.275, 0.7651], ["Si", 0.8352, 0.3974, 0.4119], ["Si", 0.8789, 0.7609, 0.2912], ["Al", 0.5187, 0.1974, 0.4911], ["Si", 0.4495, 0.5701, 0.3504], ["N", 0.5721, 0.3815, 0.181], ["N", 0.8912, 0.2863, 0.3469], ["N", 0.6848, 0.0644, 0.2266], ["Si", 0.2096, 0.0222, 0.7774], ["Si", 0.5917, 0.1247, 0.3105], ["Al", 0.2295, 0.2327, 0.4026], ["Al", 0.683, 0.3959, 0.07], ["Si", 0.8718, 0.5664, 0.1073], ["N", 0.1407, 0.6332, 0.481], ["Al", 0.4596, 0.2978, 0.7266], ["Si", 0.0857, 0.5159, 0.4143], ["N", 0.6849, 0.6058, 0.5447], ["N", 0.5502, 0.8535, 0.1765], ["N", 0.1236, 0.8776, 0.1847], ["Al", 0.0637, 0.3709, 0.5695], ["N", 0.7735, 0.1673, 0.6327], ["N", 0.7672, 0.7934, 0.6255], ["N", 0.6795, 0.1325, 0.8297], ["N", 0.1024, 0.1422, 0.3675], ["N", 0.1159, 0.8756, 0.4562], ["N", 0.6725, 0.4874, 0.9314], ["Al", 0.0152, 0.7749, 0.1203], ["N", 0.3052, 0.547, 0.6432], ["N", 0.5187, 0.4576, 0.4125], ["Si", 0.6495, 0.1157, 0.69], ["N", 0.33, 0.3157, 0.0559], ["Al", 0.2408, 0.4141, 0.966], ["Al", 0.4638, 0.7257, 0.1362], ["N", 0.9529, 0.4835, 0.4772], ["Al", 0.6229, 0.3846, 0.8284], ["Al", 0.4316, 0.5386, 0.7434], ["N", 0.2051, 0.1151, 0.1471], ["N", 0.1534, 0.8974, 0.8092], ["N", 0.7838, 0.3499, 0.7946], ["Al", 0.826, 0.5363, 0.5753], ["N", 0.3064, 0.9233, 0.0442], ["N", 0.9059, 0.9021, 0.2617], ["N", 0.0235, 0.7579, 0.6371], ["N", 0.865, 0.0477, 0.4349], ["N", 0.5374, 0.6556, 0.2688], ["Al", 0.9684, 0.6608, 0.7444], ["Al", 0.9621, 0.1324, 0.7034], ["N", 0.5044, 0.2733, 0.878], ["Al", 0.4392, 0.8014, 0.4435], ["N", 0.9355, 0.6681, 0.1955], ["N", 0.7595, 0.3959, 0.5411], ["N", 0.3124, 0.2489, 0.723], ["N", 0.457, 0.8824, 0.5767], ["Al", 0.3496, 0.2283, 0.914], ["N", 0.9134, 0.8565, 0.0282], ["N", 0.9395, 0.1156, 0.1857], ["N", 0.5193, 0.1784, 0.6444], ["Al", 0.8187, 0.4973, 0.8561], ["Al", 0.0629, 0.44, 0.1513], ["Si", 0.5949, 0.1704, 0.9426], ["N", 0.4581, 0.0906, 0.2465], ["N", 0.0886, 0.2889, 0.1705], ["Al", 0.4167, 0.9703, 0.9395], ["N", 0.1678, 0.3881, 0.4517], ["N", 0.1612, 0.2785, 0.9116], ["N", 0.2793, 0.7678, 0.6277], ["Si", 0.2282, 0.8169, 0.0935], ["Si", 0.2201, 0.0347, 0.0271], ["Si", 0.2102, 0.5101, 0.7468], ["Si", 0.8485, 0.7571, 0.9378], ["Si", 0.6095, 0.3811, 0.3218], ["Al", 0.4336, 0.8036, 0.704], ["N", 0.5429, 0.0524, 0.4366], ["N", 0.7237, 0.5726, 0.1162], ["N", 0.0719, 0.0328, 0.9849], ["N", 0.9742, 0.2467, 0.5862], ["Al", 0.6905, 0.6774, 0.6873], ["N", 0.3334, 0.9219, 0.3894], ["Al", 0.826, 0.0384, 0.278]]}, "run_times": ["r²SCAN and HSE06 on the channel's crystal in our DFT code (8 atoms): 26 s on 16 vCPUs (Intel Xeon).", "melt, quench and vibrations of the glass with PET-MAD, 6 runs (143 atoms): 4,135 to 4,321 s each on 4 vCPUs (AMD EPYC).", "r²SCAN relaxation of the glass in our DFT code, 6 runs (143 atoms): 68 to 460 s each on 16 vCPUs (AMD EPYC).", "levels of the glass in our DFT code, once with HSE06 and twice with dielectric-dependent PBE0, 6 runs (143 atoms): 167 to 442 s each on 16 vCPUs (AMD EPYC, Intel Xeon).", "melt and quench of the insulator on the channel with PET-MAD, 10 runs (263 atoms): 543 to 1,493 s each on 16 vCPUs (AMD EPYC, Intel Xeon).", "r²SCAN relaxation of the stack in our DFT code, 10 runs (263 atoms): 95 to 494 s each on 16 vCPUs (AMD EPYC, Intel Xeon)."]}